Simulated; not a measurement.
{"formula": "(NH4)2Cu3(PO3F)4", "space_group": "P2_1/c", "property": "magnetic ground state among collinear orders", "method": {"name": "r²SCAN+rVV10", "program": "dft", "known_error": "On insulators without a U in our tests, it told rightly whether a magnet has a net moment or is an antiferromagnet in 124 of 135, missed measured ordered moments by 0.4 μB on average, and gave an order to 9 of 22 that really have none. Its competing phases and elements may have used any of our builds. Put on one zero, their energies agreed within 0.13 meV per atom in nine of ten, but about one magnetic run in fifty ended in another state."}, "notes": ["The moments are spins alone, and a site's is that within a sphere whose radius is about 0.4 of its atom's shortest bond.", "A label such as Cu1 counts that element's sites, in the structure's order.", "Without a U, the gap in r²SCAN+rVV10 of a compound with moments on an open d shell can be several times too narrow."], "caution": "Some of these results are doubtful; see the notes after them.", "structure": {"cell": {"a": 7.679, "b": 9.453, "c": 9.111, "beta": 95.11}, "sites": [["N", "4e", 0.3723, 0.0404, 0.323], ["H", "4e", 0.2872, 0.1115, 0.3642], ["H", "4e", 0.3149, 0.004, 0.2226], ["H", "4e", 0.3807, 0.5434, 0.8948], ["H", "4e", 0.4905, 0.0853, 0.3068], ["Cu", "2a", 0, 0, 0], ["Cu", "4e", 0.1175, 0.645, 0.1818], ["P", "4e", 0.1084, 0.1916, 0.615], ["P", "4e", 0.3248, 0.6776, 0.4811], ["O", "4e", 0.0317, 0.161, 0.1465], ["O", "4e", 0.0535, 0.08, 0.7164], ["O", "4e", 0.0926, 0.1634, 0.4502], ["O", "4e", 0.2277, 0.5632, 0.5586], ["O", "4e", 0.275, 0.6728, 0.0231], ["O", "4e", 0.3285, 0.6579, 0.3165], ["F", "4e", 0.312, 0.2095, 0.6506], ["F", "4e", 0.4827, 0.1563, 0.9514]], "relaxed_in": "r²SCAN+rVV10", "starting_structure": "a measured one from the Crystallography Open Database"}, "values": {"magnetic_order": "antiferromagnetic", "kind_of_order_is_decided_in_this_method": true, "net_moment_μB_per_formula_unit": 0.0, "site_moments_μB": {"Cu1": [0.7, -0.7], "Cu2": [0.73, -0.73], "O3": [0.04, -0.04], "O4": [0.04, -0.04], "O5": [0.05, -0.05], "O6": [0.04, -0.04]}, "list_of_orders": [{"order": "the ground state's order (spins opposed in all of the Cu1–Cu2 pairs at 3.39 Å, none at 3.83 Å and all at 7.27 Å)", "energy_meV_per_magnetic_atom": -6.3}, {"order": "spins opposed in all of the Cu1–Cu2 pairs at 3.39 Å, none at 3.83 Å and none at 7.27 Å", "energy_meV_per_magnetic_atom": -6.3}, {"order": "spins opposed in all of the Cu1–Cu2 pairs at 3.39 Å, all at 3.83 Å and none at 7.27 Å", "energy_meV_per_magnetic_atom": -4.3}, {"order": "spins opposed in all of the Cu1–Cu2 pairs at 3.39 Å, all at 3.83 Å and all at 7.27 Å", "energy_meV_per_magnetic_atom": -4.3}, {"order": "parallel spins", "energy_meV_per_magnetic_atom": 0}]}, "ground_state": {"method": "r²SCAN+rVV10", "program": "dft", "energy_above_hull_meV_per_atom": 0}, "notes_on_the_results": {"notes": ["By their coarse meshes of k-points, the list's energies can be several meV off.", "Spins are opposed in all of the Cu1–Cu2 pairs at 3.40 Å and in none at 3.81 Å. The spins form alternating (010) layers, 1.4 to 2.0 Å apart.", "This is the lowest state found from 21 collinear starts. The list's distances and energies, per Cu, are from rougher runs with fewer k-points, on the structure relaxed from parallel spins. With the two compared states relaxed and with the full k-points, this state lies 6.7 meV per Cu below parallel spins. The list leaves out further states, from −4.2 up."]}}